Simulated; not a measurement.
{"formula": "Lu5Sn3", "space_group": "P6_3/mcm", "property": "relaxed structure and ground state", "method": {"name": "B3LYP", "program": "dft", "in_general": "The crystal is relaxed with density functional theory in a plane-wave PAW code, using B3LYP, a hybrid functional that was fitted to molecules, with a fifth of exact exchange, with spin. DFT starts from a learned potential's guess (PET-MAD or PET-OMat) where that lies near the starting structure, and from the starting structure too where the guess goes far. A few collinear magnetic orders are tried wherever a moment survives, and the relaxation keeps the starting symmetry unless such an order lowers it. All this is at 0 K, for perfectly ordered crystals, without zero-point energy, spin–orbit coupling, a Hubbard U or long-range dispersion forces. Here r²SCAN relaxes each crystal first and searches its magnetic orders. B3LYP then relaxes it again on a coarser k-mesh, and its energy is corrected to the usual mesh by the change that r²SCAN shows between the two. In HSE06, where we tested it, that leaves an error of about 2 meV per atom in an insulator, and up to 20 in a metal. Where both functionals give a crystal no moments and a gap of over 0.15 eV, and r²SCAN shows that the coarser mesh displaces its structure, that is corrected in the same way."}, "notes": ["B3LYP began from r²SCAN's result, and ran on a coarser k-mesh. Its energy is corrected to the usual mesh by the change that r²SCAN shows between the two, which in a metal leaves it uncertain by 5 to 20 meV per atom."], "values": {"volume_Å3_per_atom": 27.24, "density_g_per_cm3": 9.38, "formation_energy_eV_per_atom": -0.658, "band_gap_eV": 0.0, "magnetic_order": "none"}, "structure": {"cell": {"a": 8.813, "c": 6.479}, "sites": [["Lu", "4d", "1/3", "2/3", 0], ["Lu", "6g", 0.2365, 0, 0.25], ["Sn", "6g", 0.6073, 0, 0.25]], "relaxed_in": "B3LYP", "starting_structure": "a calculated one from the Materials Project", "before_relaxation": {"space_group": "P6_3/mcm", "cell": {"a": 8.708, "c": 6.368}, "sites": [["Lu", "4d", "1/3", "2/3", 0], ["Lu", "6g", 0.2373, 0, 0.25], ["Sn", "6g", 0.6054, 0, 0.25]]}}, "notes_on_the_results": {"notes": ["Relaxed Lu₅Sn₃: space group P6_3/mcm, 16 atoms in the primitive cell, 27.24 Å³ per atom, 9.38 g/cm³", "Neighbours: Lu1 has 6 Sn at 3.16 Å and 8 Lu (2 at 3.24 and 6 at 3.81 Å). Lu2 has 5 Sn (2 at 3.02, 1 at 3.27 and 2 at 3.52 Å) and 10 Lu (2 at 3.61, 4 at 3.81 and 4 at 3.85 Å). Sn has 9 Lu at 3.02 to 3.52 Å. The shortest Sn–Sn distance is 3.75 Å.", "Formation energy: −0.658 eV per atom, from hcp Lu (space group P6_3/mmc, ferromagnetic in the lowest state that our search found in B3LYP, unlike the real metal) and grey Sn (space group Fd-3m).", "Magnetism: no moments. No lower state with moments came from a search in r²SCAN.", "r²SCAN had relaxed the crystal to 26.14 Å³ per atom.", "Band gap (B3LYP): none, so it is a metal."]}, "run_times": {"this_calculation": ["r²SCAN single point, 9 runs (16 atoms): from 9 s (36 k-points) to 43 s (96 k-points, spin-polarised, light settings) on 4 vCPUs (AMD EPYC), summing to 4.1 min.", "r²SCAN single point, 5 runs (spin-polarised, light settings): from 19 s to 57 s (both of those: 16 atoms, 96 k-points) on 16 vCPUs, summing to 3.0 min.", "r²SCAN relaxation (16 atoms, 150 k-points, 5 steps): 20 s on 16 vCPUs (AMD EPYC).", "B3LYP relaxation (16 atoms, 36 k-points, 5 steps): 6.7 min on 32 vCPUs (AMD EPYC).", "Together these used 4.7 vCPU-hours."]}}